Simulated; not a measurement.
{"film": "amorphous InGaZnO₄ (cooled at 3 K/ps)", "defect": "one added H", "method": "Plane-wave PAW DFT in VASP 6.6.1, with the potentials In_d, Ga_d_GW, Zn, O and H, at 450 eV, in a periodic amorphous cell of about 72 metal atoms, made self-consistent at the one k-point (¼, ¼, ¼). Each run begins with a rough one in PBEsol, which in a charged cell gives a BRMIX warning, as it starts from neutral atoms. Every run is a single point at a structure that r²SCAN relaxed in our DFT code, in a cell that a learned potential had quenched. A defect's structure is a minimum from a search about one site. It needn't be the lowest there, nor its charge the stable one. The cell has one defect for about 100 O, and a uniform background cancels any charge. Its O are matched to the perfect film's by the least movement, which also names any vacant site, and a distance from the defect is from the nearest of that site and its H. r²SCAN and LAK are meta-GGAs, and HSE06 is a screened hybrid. A quadrupole coupling, as NMR sees it, is C_Q = eQV_zz/h, where V_zz is the largest principal value in size of the electric field gradient at the nucleus, with the atoms at rest and no spin. η is that tensor's asymmetry, from 0 to 1, and near 1 the sign of C_Q means little. Q is 2.85783 for ²H, −25.58 for ¹⁷O, 772 for ¹¹⁵In, 107 for ⁷¹Ga and 122 for ⁶⁷Zn, in mb (Pyykkö, Mol. Phys. 116, 1328, 2018), the last good to 8%. The cores are frozen, so their polarisation is left out. The atoms described are any H, any hydroxyl's O, the nearest metal to any H on metal and, where electrons are trapped, the nearby metal or pair of metals whose spheres gain most s electrons in r²SCAN. Beside an H, those must also match the metals that hold the electrons in our DFT code. If that leaves no O or no metal, the most changed one is added, which is that within 4 Å whose 1s level the defect moves most, up or down. In, Ga and Zn count as bonded to O within 2.65, 2.35 and 2.5 Å, and to H within 2.45, 2.2 and 2.25, and H to O within 1.3.", "film's_making": "The film is modelled by 8 cubic, periodic and stoichiometric cells of 168 atoms, with no surface and no hydrogen of their own. A learned potential cooled each from a melt, at 3 K/ps from 1,900 to 700 K, at no pressure. r²SCAN relaxed the cells to zero pressure, though a cube keeps a shear stress of about 1 GPa, and aged them: it put a vacancy (neutral, and +2) or a proton at each O, or a hydride beside each metal atom, relaxed, undid that and relaxed again, and kept any form that was over 0.04 eV lower with no O–O or metal–metal bond. A wider search can still find lower ones. A sputtered or ALD film isn't made so, and its structure may differ.", "known_errors": "Against PySCF's r²SCAN with all electrons in 11 small molecules, the gradients at In, Ga and Zn were on average 10 to 12% too small with the usual potentials, and 2 to 4% with semicore ones, which free the next s and p shells. With either they were about 4% too small at O, and 3% too large at H. In four cells of amorphous InGaZnO₄, semicore potentials raised In's by 10%, Ga's by 9% and Zn's by 4%. No value here is corrected for that. In five defects' cells with the usual potentials, a cutoff of 600 eV or four k-points moved an element's in r²SCAN by under 1% on average. No larger cell was tried, and no second code has repeated a film.", "lab_check": "Against seven measured couplings of Zn, Ga and O in crystalline oxides and hydroxides, r²SCAN's median miss was 20%, which misses our bar of 15%, LAK's 20% and HSE06's 18%. r²SCAN's were 20 to 26% too small at three Ga, 43% at the one Zn, and up to 17% too large at three O. With semicore potentials, which we tried afterwards, its median miss was 18%. We found none at In or H, or in a film.", "series": "Quadrupole couplings: added H atoms in amorphous InGaZnO₄ (cooled at 3 K/ps)", "cell": {"name": "cell 1, site 140", "atoms_with_no_defect": "In24 Ga24 Zn24 O96", "side_Å": 12.86, "film's_density_g/cm³": 5.88}, "charge": "−1", "hydrogen_is": "H on metal", "atoms_within_4_Å_of_the_defect_or_described_below,_by_their_numbers_in_this_cell,_xyz_in_Å": "H 168: 0.00 0.00 0.00; Zn 53: -0.58 -1.05 -1.25; Ga 33: -0.57 1.29 1.09; O 158: -1.41 1.93 -0.60; O 164: 0.74 0.58 2.31; O 149: -2.19 -1.56 -0.20; O 96: 1.93 -0.22 -2.10; O 152: 2.31 -1.76 0.44; Ga 31: 2.95 -0.35 -0.58; O 118: -1.56 -0.15 -2.73; O 110: -2.22 0.94 2.06; O 99: 1.65 2.60 -0.79; Zn 69: -3.20 -0.08 0.62; Ga 37: -1.57 1.63 -2.40; Zn 68: 1.56 1.65 -2.45; O 109: -0.34 3.11 1.31; O 105: 0.19 -2.78 -1.95; Zn 60: 2.56 1.06 1.96; O 161: -1.22 -2.07 2.79; O 85: -0.06 2.52 -2.99; O 84: 3.80 1.03 0.31", "about_this_form": ["This form came from a search for H on metal, which usually isn't the lowest at this charge: in r²SCAN a hydroxyl beside a metal–metal bond is often lower.", "The film doesn't go back once this defect is undone, so its changes include a lasting rearrangement."], "nuclei": [{"nucleus": "²H of atom 168", "is": "an H on metal", "neighbours_(and_how_many_O_each_metal_has)": "Zn at 1.73 Å (3 O), Ga at 1.78 Å (4 O); nearest O at 2.46 and 2.49 Å", "C_Q_MHz": {"r²SCAN": 0.062, "LAK": 0.064, "HSE06": 0.065}, "η": {"r²SCAN": 0.22, "LAK": 0.22, "HSE06": 0.21}}, {"nucleus": "¹⁷O of atom 164", "is": "the most changed O within 4 Å", "neighbours_(and_how_many_O_each_metal_has)": "Ga at 1.82 Å (4 O), Zn at 1.91 Å (4 O), Ga at 1.92 Å (4 O)", "from_the_defect_Å": 2.49, "in_the_perfect_film": "Ga at 1.85 Å (4 O), Ga at 1.88 Å (5 O), Zn at 1.94 Å (4 O)", "moved_from_there_Å": 0.26, "in_the_perfect_film_in_r²SCAN": {"C_Q_MHz": 5.43, "η": 0.84}, "C_Q_MHz": {"r²SCAN": 5.78, "LAK": 5.42, "HSE06": 5.98}, "η": {"r²SCAN": 0.59, "LAK": 0.6, "HSE06": 0.61}}, {"nucleus": "⁶⁷Zn of atom 53", "is": "the nearest metal to an H on metal", "neighbours": "O at 1.99, 1.99 and 2.02 Å; H at 1.73 Å; nearest metal Ga at 3.08 Å", "from_the_defect_Å": 1.73, "in_the_perfect_film": "O at 1.96, 1.98, 1.99 and 2.00 Å; nearest metal Ga at 3.05 Å", "moved_from_there_Å": 0.25, "in_the_perfect_film_in_r²SCAN": {"C_Q_MHz": 16.4, "η": 0.88}, "C_Q_MHz": {"r²SCAN": -5.9, "LAK": -6.2, "HSE06": -6.0}, "η": {"r²SCAN": 0.71, "LAK": 0.66, "HSE06": 0.66}}], "other_atoms_within_4_Å": {"columns": "the atom (and its neighbours), its distance from the defect in Å, C_Q in MHz in the perfect film in r²SCAN, the same here in r²SCAN, LAK and HSE06, and η here in r²SCAN", "rows": ["Ga 33 (4 O and 1 H, was 4 O) 1.78 19.6 -13.2 -13.3 -13.5 0.94", "O 158 (In2Ga2, was InGa2Zn) 2.46 -5.10 3.69 -3.54 3.77 0.98", "O 149 (InZn3) 2.70 -1.55 -1.04 -0.99 -1.01 0.72", "O 96 (InGaZn, was GaZn2) 2.86 -4.33 2.73 -2.68 2.85 0.98", "O 152 (InGaZn) 2.94 4.95 5.15 4.84 5.34 0.43", "Ga 31 (4 O) 3.02 19.0 19.4 19.5 20.3 0.48", "O 118 (InGaZn) 3.15 5.02 5.19 4.80 5.42 0.38", "O 110 (InGa2Zn) 3.17 -2.49 -2.82 -2.71 -2.93 0.25", "O 99 (InZn2) 3.18 3.48 3.88 3.55 4.09 0.07", "Zn 69 (4 O, was 5 O) 3.26 18.6 21.3 21.7 21.8 0.78", "Ga 37 (4 O) 3.30 -12.6 10.4 10.6 10.8 0.85", "Zn 68 (4 O) 3.34 -14.1 22.9 23.3 23.6 0.63", "O 109 (In2Ga) 3.39 3.61 3.72 3.43 3.95 0.65", "O 105 (InGaZn) 3.40 5.32 5.49 5.23 5.67 0.55", "Zn 60 (4 O) 3.40 31.1 34.1 34.5 34.3 0.19", "O 161 (In2Zn, was In2GaZn) 3.68 4.16 4.12 3.77 4.33 0.59", "O 85 (InGaZn2, was GaZn2) 3.91 3.32 2.93 2.74 3.02 0.12", "O 84 (Ga2Zn2) 3.95 4.86 4.48 4.30 4.61 0.48"]}, "run_times": ["r²SCAN ground state, with core levels and field gradients, in VASP, 2 runs (168 to 169 atoms): 471 to 858 s each on 16 vCPUs (AMD EPYC, Intel Xeon).", "LAK ground state, with core levels and field gradients, in VASP (169 atoms): 935 s on 16 vCPUs (AMD EPYC).", "HSE06 ground state, with core levels and field gradients, in VASP (169 atoms): 4,164 s on 16 vCPUs (AMD EPYC)."]}